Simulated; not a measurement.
{"material": "amorphous Al₃₈Nb₁₁Te₅₁ oxide", "nominal_atomic_percent": {"Al": 13.26, "Nb": 3.84, "O": 65.1, "Te": 17.8}, "how_its_cells_were_made": "The learned potential PET-MAD-S 1.6 cooled 6 melts of about 101 atoms (starting temperature 3100 to 3400 K) at 68 to 76 K/ps, with its pressure corrected to DFT's, to 45% of their starting temperature, and then to 300 K in a few ps. VASP, in r²SCAN+rVV10 without spin, then relaxed each glass's atoms and volume at 0 K. Springs kept the hot anions from pairing. So fast a quench leaves more disorder than a real glass has, and the composition may really crystallise or unmix.", "cells": 6, "density": {"method": "The volume that VASP's r²SCAN+rVV10 gave after the learned potential's quench.", "known_error": "It was 4% from the measured density (root mean square) in 45 oxide glasses and dense films.", "g_per_cm3": 4.69}, "thermal_conductivity": {"method": "Calculated by the harmonic theory of Allen and Feldman, in r²SCAN+rVV10 without spin, by our plane-wave PAW DFT code. That relaxed each cell's atoms again at its volume, to 0.003 eV/Å, and found its force constants by perturbation theory, at 500 eV and Γ. They were interpolated to 4×4×4 wavevectors, with the long-ranged forces of the Born charges. A mode's diffusivity sums its couplings to the others by the heat flux, and we gave that sum's delta function a Gaussian's standard deviation of 1.1 to 1.2 meV, which is four spacings of the lower half of the modes. The modes have Bose–Einstein statistics, and the structure is frozen at every temperature. Anharmonicity, the long free paths of sound waves, any electrons' heat and a film's interfaces are left out.", "known_error": "It usually reads low, and it failed its check on films. For about 55 bulk oxide glasses at room temperature, it gave a median 0.8 of the measured value, and 0.65 to 1.1 for eight in ten. About a quarter of those were measured as diffusivities, which we multiplied by our own heat capacities. For 19 oxide and nitride films the median was 0.8 too, but that range was 0.5 to 1.6, and it predicted the changes between one laboratory's films no better than assuming none. In–Zn and In–Ga–Zn oxides read 0.45 to 0.75, and no oxide of Hf or Zr could be checked. Other temperatures are nearly unchecked, and the cold values can be much lower still, as Si₃N₄'s was at 100 K.", "numerical_tests": "In tests on three to fourteen oxide cells each, other k-points, a higher cutoff or HSE06 moved the value at 300 K by under 2%. Twice the atoms moved Al₂O₃'s by 2%, and SiO₂'s by −1 ± 8%. VASP's force constants, with our own sum, agreed within 3% in two cells.", "cautions": ["Some of these results are doubtful; see the notes after them."], "at_300_k_w_per_m_k": 0.627, "its_standard_error_over_the_cells": 0.02, "by_cell_at_300_k_w_per_m_k": {"1": 0.692, "2": 0.643, "3": 0.637, "4": 0.632, "5": 0.546, "6": 0.613}, "thermal_diffusivity_at_300_k_mm2_per_s": 0.296, "by_temperature_w_per_m_k": {"100 K": 0.324, "150 K": 0.44, "200 K": 0.523, "250 K": 0.583, "300 K": 0.627, "400 K": 0.684, "500 K": 0.717, "600 K": 0.737}, "notes_on_the_results": {"cautions": ["In cell 3, some interpolated modes away from Γ are imaginary, and are left out."]}}, "minimum_thermal_conductivity": {"method": "Cahill and Pohl's formula, for comparison, with the speeds of sound from Voigt's averages of VASP's r²SCAN+rVV10 elastic constants. For those a learned potential proposed how the ions follow a strain.", "known_error": "For about 75 oxides and nitrides, the value at 300 K was a median 1.0 times the measured one, and 0.7 to 1.6 for eight in ten. Such cells' Young's moduli average about a fifth under the measured ones, so the speeds are probably a tenth low.", "longitudinal_and_transverse_speeds_km_per_s": [4.18, 2.39], "at_300_k_w_per_m_k": 0.79, "at_high_temperature_w_per_m_k": 0.85}, "thermodynamics": {"method": "Our harmonic sums over the same r²SCAN+rVV10 modes of our DFT code, at constant volume.", "known_error": "They weren't checked against measurements. They leave out anharmonicity, expansion, the glass transition and the configurational entropy.", "heat_capacity_j_per_g_k": {"100 K": 0.191, "150 K": 0.281, "200 K": 0.353, "250 K": 0.409, "300 K": 0.452, "400 K": 0.508, "500 K": 0.542, "600 K": 0.563}, "vibrational_entropy_at_300_k_j_per_k_and_mole_of_atoms": 19.7, "zero_point_energy_mev_per_atom": 73.2}, "vibrations": {"method": "Our sums over the same harmonic r²SCAN+rVV10 modes and Allen–Feldman diffusivities of our DFT code, with the cells pooled. A participation ratio is 1 where all atoms share a mode's energy equally.", "known_error": "They weren't checked against measurements. In four cells of various glasses, VASP's wavenumbers agreed within about 5 cm⁻¹ (root mean square). So small a cell describes the lowest band poorly, and overstates a localised mode's participation ratio.", "columns": ["per cent of the modes", "their mean diffusivity in mm²/s", "per cent of the conductivity at 300 K", "their mean participation ratio at Γ", "per cent of the infrared intensity at Γ, by the Born charges of every cell"], "by_wavenumber_per_cm": {"0 to 100": [10.9, 0.475, 23.7, 0.24, 1.3], "100 to 200": [16.5, 0.317, 23.3, 0.35, 4.7], "200 to 300": [15.8, 0.31, 20.1, 0.42, 10.4], "300 to 400": [14.0, 0.266, 13.8, 0.37, 13.1], "400 to 500": [10.0, 0.211, 6.8, 0.28, 10.7], "500 to 600": [9.6, 0.167, 4.3, 0.22, 16.2], "600 to 700": [7.8, 0.212, 3.6, 0.2, 17.8], "700 to 800": [7.3, 0.209, 2.6, 0.17, 14.2], "800 to 900": [6.2, 0.183, 1.5, 0.13, 9.2], "900 to 1000": [1.9, 0.094, 0.2, 0.05, 2.3], "1000 to 1100": [0.1, 0.024, 0.0, 0.02, 0.2]}}, "dielectric_response": {"method": "Perturbation theory in r²SCAN+rVV10 by our DFT code, on a shifted 2×2×2 mesh, with the ions' part from the harmonic modes at Γ. One soft mode can dominate that part in a cell, so these are medians over every cell.", "known_error": "These weren't themselves checked against measurements. In 356 oxide cells both constants were a median 2% above those of a method in VASP, whose static constant erred by about 25% against measured oxides. That one was 1.6 to 1.8 times too high for five of nine films with much La or Zr, and only 0.4 to 0.6 of the four highest measured constants, those of Nb₂O₅, SrTa₂O₆, LaLuO₃ and a bismuth borate.", "electronic_dielectric_constant": 3.84, "static_dielectric_constant": 14.9, "mean_born_charges_e": {"Al": 3.12, "Nb": 5.58, "O": -2.06, "Te": 3.96}}, "run_times": ["r²SCAN+rVV10 relaxation, perturbation theory with a field and Allen–Feldman sums in our DFT code, 6 runs (97 to 103 atoms): 520 to 684 s each on 16 vCPUs (AMD EPYC)."]}